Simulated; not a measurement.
{"formula": "Zr2FeGe2", "space_group": "P4/mbm", "property": "magnetic ground state among collinear orders", "method": {"name": "r²SCAN", "program": "dft", "known_error": "On metals of V to Ni other than oxides and halides in our tests, it told rightly whether a magnet has a net moment or is an antiferromagnet in 82 of 96, made strong magnets' net moments 14% too large on average, and gave moments to 13 of 22 that have no magnetic order. Its competing phases and elements may have used any of our builds. Put on one zero, their energies agreed within 0.13 meV per atom in nine of ten, but about one magnetic run in fifty ended in another state."}, "notes": ["The moments are spins alone, and a site's is that within a sphere whose radius is about 0.4 of its atom's shortest bond.", "r²SCAN puts the magnetic metals Cr, Fe and Co too low in energy beside many of their compounds, so one that has been made can seem unstable, most of all where that element is among its competing phases.", "Plain r²SCAN's moments in the antiferromagnetic metals that we tested were about right where the measured ones are large, but 1 to 2 μB too high where those are about 2 μB or less. Plain r²SCAN also gives moments, small or large, to many metals that have no magnetic order."], "caution": "Some of these results are doubtful; see the notes after them.", "structure": {"cell": {"a": 6.64, "c": 3.953}, "sites": [["Zr", "4g", 0.1746, 0.6746, 0], ["Fe", "2b", 0, 0, 0.5], ["Ge", "4h", 0.3675, 0.8675, 0.5]], "relaxed_in": "r²SCAN", "starting_structure": "a calculated one from the Alexandria database"}, "values": {"magnetic_order": "antiferromagnetic", "kind_of_order_is_decided_in_this_method": true, "net_moment_μB_per_formula_unit": 0.0, "site_moments_μB": {"Fe": [2.74, -2.74]}, "list_of_orders": [{"order": "the ground state's order (spins opposed in none of the Fe–Fe pairs at 3.95 Å, all at 4.70 Å and none at 6.65 Å)", "energy_meV_per_magnetic_atom": -42}, {"order": "spins opposed in all of the Fe–Fe pairs at 3.95 Å, none at 4.70 Å and none at 6.65 Å", "energy_meV_per_magnetic_atom": -7.9}, {"order": "spins opposed in none of the Fe–Fe pairs at 3.95 Å, half at 4.70 Å and half at 6.65 Å", "energy_meV_per_magnetic_atom": -6.9}, {"order": "spins opposed in none of the Fe–Fe pairs at 3.95 Å, half at 4.70 Å and all at 6.65 Å", "energy_meV_per_magnetic_atom": -3.7}, {"order": "parallel spins", "energy_meV_per_magnetic_atom": 0}]}, "ground_state": {"method": "r²SCAN", "program": "dft", "energy_above_hull_meV_per_atom": 70}, "notes_on_the_results": {"notes": ["By their coarse meshes of k-points, the list's energies can be several meV off.", "Another structure of this formula, one from Alexandria in space group C2/m, lies 33 meV per atom below the crystal.", "Spins are parallel out to 3.95 Å, and opposed in all of the Fe–Fe pairs at 4.70 Å and in all at 6.14 Å. The spins form alternating (100) layers, 3.3 Å apart.", "This is the lowest state found from nine collinear starts. The list's distances and energies, per Fe, are from rougher runs with fewer k-points, on the structure relaxed from parallel spins. With the two compared states relaxed and with the full k-points, this state lies 42 meV per Fe below parallel spins. The list leaves out further states, from +55 up."]}}